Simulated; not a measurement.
{"material": "amorphous Si₃₇La₃₆Hf₂₇ oxide", "nominal_atomic_percent": {"Hf": 9.57, "La": 12.77, "O": 64.54, "Si": 13.12}, "how_its_cells_were_made": "The learned potential PET-MAD-S 1.6 cooled 6 melts of about 99 atoms (starting temperature 4100 to 4400 K) at 89 to 98 K/ps, with its pressure corrected to DFT's, to 45% of their starting temperature, and then to 300 K in a few ps. VASP, in r²SCAN+rVV10 without spin, then relaxed each glass's atoms and volume at 0 K. Springs kept the hot anions from pairing. So fast a quench leaves more disorder than a real glass has, and the composition may really crystallise or unmix.", "cell": "Number 3 of 6. One cell's values scatter about the glass's.", "atoms_in_the_cell": {"Hf": 10, "La": 12, "O": 64, "Si": 13}, "structure": {"method": "A learned potential's quench, last relaxed in r²SCAN+rVV10 by our DFT code.", "cubic_cell_side_angstrom": 11.116, "positions_angstrom": {"Hf": [[5.7, 9.92, 1.09], [6.68, 7.83, 6.96], [2.43, 4.68, 10.09], [9.79, 8.44, 5.81], [5.29, 1.92, 3.52], [3.19, 4.92, 2.24], [5.94, 6.73, 2.73], [8.27, 11.11, 10.6], [7.51, 2.46, 6.96], [2.68, 7.88, 0.36]], "La": [[10.99, 2.81, 7.81], [3.67, 2.97, 7.38], [7.71, 10.66, 3.73], [5.82, 5.95, 10.35], [7.95, 3.92, 2.15], [0.95, 6.62, 7.72], [1.73, 7.74, 4.08], [10.2, 8.71, 1.43], [1.61, 10.86, 9.92], [4.55, 2.05, 0.01], [2.5, 10.96, 2.52], [9.36, 5.09, 5.53]], "O": [[0.55, 5.47, 10.35], [2.81, 3.78, 0.68], [3.38, 9.53, 4.42], [1.65, 2.71, 6.09], [10.08, 10.66, 6.31], [8.36, 3.29, 8.69], [8.1, 9.38, 7.01], [6.31, 0.23, 10.73], [5.63, 6.39, 5.83], [3.71, 0.91, 8.99], [4.06, 11.03, 6.61], [10.6, 5.04, 7.4], [3.28, 9.09, 9.59], [9.39, 9.11, 3.97], [3.22, 6.45, 10.12], [6.12, 2.85, 5.25], [5.82, 1.54, 7.82], [3.74, 9.29, 1.31], [10.41, 0.21, 0.37], [9.65, 7.11, 10.41], [6.76, 5.11, 3.99], [3.23, 1.72, 4.15], [6.82, 3.65, 10.93], [0.65, 1.97, 3.63], [7.21, 6.08, 1.43], [0.99, 8.76, 11.02], [10.9, 2.82, 1.41], [9.23, 4.57, 10.92], [8.22, 7.14, 5.83], [9.94, 3.98, 3.47], [5.11, 7.45, 8.34], [5.56, 10.0, 8.48], [10.13, 7.99, 7.98], [4.36, 4.47, 5.59], [1.92, 4.19, 8.24], [4.94, 0.54, 1.94], [0.93, 0.35, 7.76], [8.91, 2.08, 10.99], [10.96, 6.88, 5.34], [0.84, 9.03, 6.27], [2.8, 6.66, 6.16], [5.6, 8.49, 10.67], [6.22, 8.69, 2.65], [4.3, 3.94, 9.48], [2.15, 6.67, 1.85], [7.92, 10.22, 1.3], [4.0, 6.31, 3.83], [2.58, 0.88, 0.48], [4.64, 6.23, 1.3], [7.65, 7.22, 8.75], [0.91, 9.28, 2.67], [8.83, 9.38, 9.88], [0.37, 2.15, 10.04], [7.74, 0.61, 5.99], [8.64, 0.61, 8.44], [4.81, 3.57, 2.46], [5.64, 9.03, 5.79], [10.35, 6.3, 1.55], [9.3, 2.79, 6.21], [1.48, 4.34, 3.13], [7.07, 4.5, 6.7], [5.49, 0.08, 4.44], [7.22, 1.84, 2.91], [1.34, 0.21, 5.16]], "Si": [[4.81, 8.75, 9.25], [4.58, 10.14, 5.29], [10.31, 5.82, 0.04], [6.08, 4.55, 5.41], [10.59, 1.82, 0.2], [4.08, 6.1, 5.45], [4.84, 0.26, 8.02], [9.03, 7.94, 9.17], [0.2, 3.37, 2.91], [1.75, 1.76, 4.82], [0.64, 10.62, 6.44], [8.27, 3.45, 10.24], [8.61, 10.9, 7.06]]}}, "density": {"method": "The volume that VASP's r²SCAN+rVV10 gave after the learned potential's quench.", "known_error": "It was 4% from the measured density (root mean square) in 45 oxide glasses and dense films.", "g_per_cm3": 5.85}, "thermal_conductivity": {"method": "Calculated by the harmonic theory of Allen and Feldman, in r²SCAN+rVV10 without spin, by our plane-wave PAW DFT code. That relaxed the cell's atoms again at its volume, to 0.003 eV/Å, and found its force constants by perturbation theory, at 500 eV and Γ. They were interpolated to 4×4×4 wavevectors, with the long-ranged forces of the Born charges. A mode's diffusivity sums its couplings to the others by the heat flux, and we gave that sum's delta function a Gaussian's standard deviation of 1.1 meV, which is four spacings of the lower half of the modes. The modes have Bose–Einstein statistics, and the structure is frozen at every temperature. Anharmonicity, the long free paths of sound waves, any electrons' heat and a film's interfaces are left out.", "known_error": "It usually reads low, and it failed its check on films. For about 55 bulk oxide glasses at room temperature, it gave a median 0.8 of the measured value, and 0.65 to 1.1 for eight in ten. About a quarter of those were measured as diffusivities, which we multiplied by our own heat capacities. For 19 oxide and nitride films the median was 0.8 too, but that range was 0.5 to 1.6, and it predicted the changes between one laboratory's films no better than assuming none. In–Zn and In–Ga–Zn oxides read 0.45 to 0.75, and no oxide of Hf or Zr could be checked. Other temperatures are nearly unchecked, and the cold values can be much lower still, as Si₃N₄'s was at 100 K.", "at_300_k_w_per_m_k": 0.693, "along_x_y_and_z_at_300_k_w_per_m_k": [0.648, 0.749, 0.68], "by_temperature_w_per_m_k": {"100 K": 0.369, "150 K": 0.495, "200 K": 0.584, "250 K": 0.647, "300 K": 0.693, "400 K": 0.752, "500 K": 0.786, "600 K": 0.808}}, "dielectric_response": {"method": "Perturbation theory in r²SCAN+rVV10 by our DFT code, on a shifted 2×2×2 mesh, with the ions' part from the harmonic modes at Γ. One soft mode can dominate that part in a cell.", "known_error": "These weren't themselves checked against measurements. In 356 oxide cells both constants were a median 2% above those of a method in VASP, whose static constant erred by about 25% against measured oxides. That one was 1.6 to 1.8 times too high for five of nine films with much La or Zr, and only 0.4 to 0.6 of the four highest measured constants, those of Nb₂O₅, SrTa₂O₆, LaLuO₃ and a bismuth borate.", "electronic_dielectric_constant": 3.51, "static_dielectric_constant": 14.7, "mean_born_charges_e": {"Hf": 4.65, "La": 4.07, "O": -2.18, "Si": 3.41}}, "run_times": ["r²SCAN+rVV10 relaxation, perturbation theory with a field and Allen–Feldman sums in our DFT code (99 atoms): 551 s on 16 vCPUs (AMD EPYC)."]}